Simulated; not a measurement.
{"formula": "RbLi2Be2F7", "space_group": "P2_1/c", "property": "spin–orbit splittings at the band edges", "method": {"name": "r²SCAN with spin–orbit coupling", "program": "dft", "known_error": "In our tests on 11 semiconductors with no atom heavier than tellurium, r²SCAN's split-off energies were typically 5% under the measured ones (in Carrier and Wei, arXiv:cond-mat/0403409), while its gaps are usually too narrow, and its spin splittings have had only one test against measurement (Sakano et al., arXiv:1205.3005)."}, "notes": ["The bands, and so the gap, were made self-consistent with spin–orbit coupling, with no atom moved.", "The crystal has an inversion, which with time reversal keeps every level twofold, so no band's spins are split.", "Coordinates of k are in the reciprocal axes of the conventional cell.", "The remaining notes are on the crystal's structure and ground state.", "The gap of a halide in r²SCAN is typically 25 to 35% too narrow, by our tests."], "structure": {"cell": {"a": 12.227, "b": 4.906, "c": 9.965, "beta": 90.7}, "sites": [["Rb", "4e", 0.2495, 0.2351, 0.1423], ["Li", "4e", -0.0002, 0.196, 0.3447], ["Li", "4e", 0.498, 0.2114, 0.3537], ["Be", "4e", 0.1291, 0.6946, 0.4083], ["Be", "4e", 0.3638, 0.7361, 0.3945], ["F", "4e", 0.0351, 0.6696, 0.8262], ["F", "4e", 0.1242, 0.727, 0.0567], ["F", "4e", 0.1236, 0.1156, 0.8905], ["F", "4e", 0.2412, 0.6998, 0.8489], ["F", "4e", 0.3799, 0.0728, 0.8902], ["F", "4e", 0.3847, 0.6511, 0.0353], ["F", "4e", 0.4383, 0.6159, 0.7926]], "relaxed_in": "r²SCAN", "starting_structure": "a calculated one from the Materials Project"}, "values": {"r²SCAN_gap_without_the_coupling_eV": 8.31, "r²SCAN_gap_with_the_coupling_eV": 8.31, "valence_top_at": "near k = (0.08, 0.46, 0)", "conduction_bottom_at": "Γ", "valence_spin_splitting_meV": 0, "valence_spin_splitting_coefficient_α_eV_Å": 0, "conduction_spin_splitting_meV": 0, "conduction_spin_splitting_coefficient_α_eV_Å": 0}, "ground_state": {"method": "r²SCAN", "program": "dft", "energy_above_hull_meV_per_atom": 0, "magnetic_order": "none"}, "notes_on_the_results": {"notes": ["Without the coupling, neither edge is a threefold level that lies clear of the other bands, so no split-off energy is given."]}, "run_times": {"this_property": ["r²SCAN+SOC single point with band energies (48 atoms, 16 k-points, with a search for the band edges over many further k-points): 35 s on 16 vCPUs (AMD EPYC)."]}}